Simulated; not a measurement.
{"formula": "Sr2MgIr2", "space_group": "C2/c", "property": "Bader charges", "method": {"name": "r²SCAN, with Bader's analysis of the density", "program": "our DFT code", "known_error": "In our tests on over 100 crystals, our DFT code's and VASP's mean charges of an element differed by 0.01 e in the median, and by about 0.3 e at most, in perchlorates, where our DFT code's match a calculation with all the electrons."}, "notes": ["A Bader charge is not an oxidation state: in a salt it's usually smaller, and in an alloy it also counts how the atoms share the space.", "Our own script averages the atoms' charges, and gives any maximum of the density on a bond between two like atoms of a non-metal or metalloid to those atoms.", "Electrons between the atoms, as in an electride, count as an atom's unless the density has a maximum there.", "The values leave out spin–orbit coupling."], "caution": "The crystal's structure or ground state is in some doubt; see the notes after the results.", "values": {"mean_charges_e": {"Sr": 1.29, "Mg": 1.39, "Ir": -1.98}, "mean_basin_volumes_Å3": {"Sr": 19.7, "Mg": 8.8, "Ir": 36.6}}, "structure": {"cell": {"a": 10.104, "b": 6.019, "c": 8.182, "beta": 102.4}, "sites": [["Sr", "8f", 0.1489, 0.1388, 0.1471], ["Mg", "4e", 0, 0.5905, 0.25], ["Ir", "8f", 0.1419, 0.3507, 0.508]], "relaxed_in": "r²SCAN", "starting_structure": "a calculated one from the Alexandria database"}, "ground_state": {"method": "r²SCAN", "program": "our DFT code", "energy_above_hull_meV_per_atom": 62, "magnetic_order": "ferromagnetic", "kind_of_order_is_decided_in_this_method": false}, "notes_on_the_results": {"notes": ["The remaining notes are on the crystal's structure and ground state.", "Another structure of this formula, one from Alexandria in space group Immm, lies 15 meV per atom below the crystal.", "The magnetic order is undecided, since the lowest states are too close to rank with confidence. DFT often gives a metal weak moments that the real one lacks, so this one's may not be real."]}, "run_times": {"this_property": ["Our DFT code, r²SCAN single point with Bader charges (10 atoms, 384 k-points, spin-polarised): 61 s on 16 vCPUs (Intel Xeon)."]}}